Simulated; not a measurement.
{"formula": "Sm2OS2", "space_group": "P2_1/c", "property": "band gap under pressure", "method": {"name": "r²SCAN, from cells of slightly less and more volume with the shape and atoms relaxed, at 0 K", "program": "our DFT code", "known_error": "In our tests of r²SCAN on nine mostly stiff crystals without moments, the gap's dE/d ln V was on average 1.0 eV from the measured one and its dE/dP 7 meV per GPa, though a soft crystal's error per GPa can be many times that; none of those tests used our PAW files with 4f in the core."}, "notes": ["With 4f held in the core, the band edges are those of the other electrons, and the real crystal may have a 4f level between them.", "The remaining notes are on the crystal's structure and ground state.", "Sm is calculated as trivalent, with its 4f electrons held in the core, so their moment and levels are left out. Its PAW file is pslibrary's, regenerated with an added f projector that was set by agreement with VASP.", "Sm's empty 4f level may really lie below the conduction band, and narrow the gap.", "The gap in r²SCAN is usually too narrow, unless a real 4f level lies inside it."], "caution": "Some of these results are doubtful; see the notes after them.", "values": {"gap_slope_with_pressure_meV_per_GPa": -16.4, "gap_slope_with_log_volume_eV": 1.51, "least_direct_gap_slope_with_log_volume_eV": null, "hydrostatic_bulk_modulus_GPa": 92.2}, "structure": {"cell": {"a": 8.442, "b": 7.071, "c": 6.998, "beta": 99.01}, "sites": [["Sm", "4e", 0.079, 0.1389, 0.3173], ["Sm", "4e", 0.362, 0.5549, 0.249], ["O", "4e", 0.117, 0.0875, 0.6493], ["S", "4e", 0.1777, 0.6401, 0.5681], ["S", "4e", 0.4224, 0.2237, 0.4706]], "relaxed_in": "r²SCAN", "starting_structure": "a calculated one from the Materials Project"}, "ground_state": {"method": "r²SCAN", "program": "our DFT code", "energy_above_hull_meV_per_atom": 4, "band_gap_eV": 2.77, "magnetic_order_without_4f_moments": "none"}, "notes_on_the_results": {"notes": ["With 2% less and more volume (steps of 0.02 in ln V), and the shape and atoms relaxed, the pressure changes by +1.93 and −1.76 GPa, which is a bulk modulus of 92.2 GPa. Each 1% of volume changes a by 0.41%, b by 0.25% and c by 0.32%, and the angles too.", "The r²SCAN gap changes by −32 meV when squeezed and by +28 meV when stretched, so dE/d ln V is 1.51 eV and dE/dP is −16.4 meV per GPa.", "The least direct gap changes by −35 meV when squeezed and by +17 meV when stretched. Those make no single slope. The squeezed side alone gives a dE/d ln V of 1.76 eV and the stretched side 0.83, and neither counts as a result.", "The remaining notes are on the crystal's structure and ground state.", "Learned potentials relaxed some other structures of this formula and put them higher, and DFT didn't calculate them, so one may still be lower."]}, "run_times": {"this_property": ["Our DFT code, r²SCAN relaxation in a fixed cell, 7 runs (20 atoms, 112 k-points): from 25 s (4 steps) to 43 s (5 steps) on 16 vCPUs (AMD EPYC), summing to 3.6 min.", "Our DFT code, r²SCAN single point with band energies, 3 runs (20 atoms, 24 k-points): from 10 s to 14 s (both of those: bands at 41 k-points) on 16 vCPUs (AMD EPYC), summing to 37 s.", "Together these used 67 vCPU-minutes."]}}